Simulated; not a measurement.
{"formula": "BaMnSn2F8", "space_group": "P-1", "property": "altermagnetism and spin splitting", "method": {"name": "r²SCAN+U+rVV10 (U = 1.7 eV on Mn)", "program": "dft", "known_error": "Its classing of a given order agreed with a second analysis for all 137 antiferromagnets in our tests, so it is as sure as the calculated order and structure."}, "notes": ["The values leave out spin–orbit coupling.", "The remaining notes are on the crystal's structure and ground state.", "In our tests on five chlorides and bromides, the gap in r²SCAN with a U was up to 1.5 eV too narrow. We have tested no fluoride, whose gap may be several eV too narrow.", "r²SCAN+U+rVV10 can choose the wrong magnetic order, or give one to a crystal that really has none."], "caution": "The crystal's structure or ground state is in some doubt; see the notes after the results.", "structure": {"cell": {"a": 4.481, "b": 5.955, "c": 7.242, "alpha": 91.13, "beta": 105.02, "gamma": 87.89}, "sites": [["Ba", "1a", 0, 0, 0], ["Mn", "1b", 0, 0, 0.5], ["Sn", "2i", 0.388, 0.4416, 0.7176], ["F", "2i", 0.0446, 0.7141, 0.2899], ["F", "2i", -0.0284, 0.7516, 0.6881], ["F", "2i", 0.4418, 0.0695, 0.6757], ["F", "2i", 0.5085, 0.7145, 0.0038]], "relaxed_in": "r²SCAN+U+rVV10 (U = 1.7 eV on Mn)", "starting_structure": "a calculated one from the Alexandria database"}, "values": {"is_altermagnet": false, "largest_spin_moment_within_a_sphere_μB": 4.19}, "ground_state": {"method": "r²SCAN+U+rVV10", "program": "dft", "energy_above_hull_meV_per_atom": 76, "magnetic_order": "antiferromagnetic"}, "notes_on_the_results": {"notes": ["In the calculated order, spins are opposed in all of the Mn–Mn pairs at 4.48 Å and in all at 5.96 Å. The real crystal's pattern can be another.", "It isn't an altermagnet, since a translation takes one spin's atoms to the other's, which makes the two spins' bands the same at every k-point. None of the orders that were searched is one.", "The remaining notes are on the crystal's structure and ground state.", "The crystal's relaxation moved far from the starting structure."]}}